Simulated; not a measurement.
{"series": "Wet etching by peracetic acid, as an oxidant, with 3 further water molecules: Si–GeH₃, with H or GeH₃ on the centre", "what_changes": "the number of GeH₃ groups on the centre", "about": "These values are gathered from the members' own records, and the series may have further members that aren't given here. A pair of members is compared in the methods that have both. The methods disagree on it if two put it in opposite orders, each by more than any stated margin, and it's otherwise too close to tell if one is within that margin. Signs are counted likewise. A percentage is null where the mean size is within the margin. Agreement between methods doesn't show that they're right.", "quantities": [{"quantity": "the free-energy barrier at 25 °C, in kJ/mol, as the largest rise from the separate reactants, their complex or an intermediate", "methods_and_checks": ["Each cluster is a free molecule, whose name gives the bond that breaks after a dash, or as atoms 1 and 2 of its SMILES, and one step's rate isn't a film's etch rate. The functionals' values are def2-TZVPD single points by PySCF 2.15.1, in SMD water unless another continuum is named, on B3LYP-D4's structures, which a learned potential proposed, and with B3LYP-D4's vibrations. Any CCSD(T) is Psi4 1.11's DLPNO, with MP2's correction to the basis limit and ωB97M-V's solvation. The separate reactants are the cluster alone, and the etchant with its waters, each at 1 mol/L but for water, which is pure. Every method's barrier is along the path whose top is the lowest found by ωB97M-V, though it may start from a minimum beside that path, and every method's highest free energy is on that same path, which needn't be the lowest by the other methods. These calculations missed their check against measurements. ωB97M-V's barriers are 13 kJ/mol (17%) off on average for molecules in water, and order 49 of 53 clearly different pairs rightly, but its differences are about as far off as the measured ones are large. Against films' etch rates it's 27 kJ/mol (30%) off for Si, Ge and their compounds, and 44 (54%) too low for metals' oxides. It orders only 24 of 35 clear pairs of films rightly, and wrongly makes nitride faster than silica in dilute HF, and Ge slower than Si in H₂O₂.", "In our oxidations by peroxides, ωB97M-V is on average 14 kJ/mol (about 12% of the barrier) above CCSD(T) at 100 highest saddles whose O–O is over 1.7 Å, by up to 49, but on average level with it at 292 shorter ones. So a barrier with a long O–O is probably too high, and its choice between two mechanisms with unlike O–O lengths is unreliable.", "The products' complex is the lowest oxidised form that was found, which may lie further steps beyond the last saddle."], "members": [{"member": "SiH₃–GeH₃", "note": "Oxidation in one step.", "ωB97M-V": 114.9, "PBE0-D3(BJ)": 100.8, "r²SCAN-D4": 73.4, "LC-ωPBE-D3(BJ)": 133.1, "ωB97M-V in C-PCM": 129.5}, {"member": "SiH₂(GeH₃)–GeH₃", "note": "Oxidation in one step.", "ωB97M-V": 118.4, "PBE0-D3(BJ)": 104.9, "r²SCAN-D4": 76.8, "LC-ωPBE-D3(BJ)": 136.7, "ωB97M-V in C-PCM": 136.0}, {"member": "SiH(GeH₃)₂–GeH₃", "note": "Oxidation in several steps.", "ωB97M-V": 121.2, "PBE0-D3(BJ)": 106.7, "r²SCAN-D4": 83.9, "LC-ωPBE-D3(BJ)": 141.7, "ωB97M-V in C-PCM": 131.5}, {"member": "Si(GeH₃)₃–GeH₃", "note": "Oxidation in one step.", "ωB97M-V": 130.2, "PBE0-D3(BJ)": 118.4, "r²SCAN-D4": 89.2, "LC-ωPBE-D3(BJ)": 152.2, "ωB97M-V in C-PCM": 138.7}], "agreement": {"margin": 4.0, "all methods": {"on_each_member's_sign": {"agree": 4, "disagree": 0}, "on_each_pair's_order": {"agree": 2, "disagree": 1, "too_close_to_tell": 3}}, "PBE0-D3(BJ) against ωB97M-V": {"on_each_member's_sign": {"agree": 4, "disagree": 0}, "on_each_pair's_order": {"agree": 4, "disagree": 0, "too_close_to_tell": 2}, "mean_difference": -13.5, "mean_absolute_difference_as_percent_of_the_mean_size": 11.1, "mean_absolute_difference_in_changes_between_members_as_percent_of_their_mean_size": 17.9}, "r²SCAN-D4 against ωB97M-V": {"on_each_member's_sign": {"agree": 4, "disagree": 0}, "on_each_pair's_order": {"agree": 4, "disagree": 0, "too_close_to_tell": 2}, "mean_difference": -40.3, "mean_absolute_difference_as_percent_of_the_mean_size": 33.3, "mean_absolute_difference_in_changes_between_members_as_percent_of_their_mean_size": 27.5}, "LC-ωPBE-D3(BJ) against ωB97M-V": {"on_each_member's_sign": {"agree": 4, "disagree": 0}, "on_each_pair's_order": {"agree": 4, "disagree": 0, "too_close_to_tell": 2}, "mean_difference": 19.7, "mean_absolute_difference_as_percent_of_the_mean_size": 16.3, "mean_absolute_difference_in_changes_between_members_as_percent_of_their_mean_size": 27.9}, "ωB97M-V in C-PCM against ωB97M-V": {"on_each_member's_sign": {"agree": 4, "disagree": 0}, "on_each_pair's_order": {"agree": 2, "disagree": 0, "too_close_to_tell": 4}, "mean_difference": 12.7, "mean_absolute_difference_as_percent_of_the_mean_size": 10.5, "mean_absolute_difference_in_changes_between_members_as_percent_of_their_mean_size": 64.9}}}, {"quantity": "the path's highest free energy above the separate reactants at 25 °C, in kJ/mol", "methods_and_checks": ["Each cluster is a free molecule, whose name gives the bond that breaks after a dash, or as atoms 1 and 2 of its SMILES, and one step's rate isn't a film's etch rate. The functionals' values are def2-TZVPD single points by PySCF 2.15.1, in SMD water unless another continuum is named, on B3LYP-D4's structures, which a learned potential proposed, and with B3LYP-D4's vibrations. Any CCSD(T) is Psi4 1.11's DLPNO, with MP2's correction to the basis limit and ωB97M-V's solvation. The separate reactants are the cluster alone, and the etchant with its waters, each at 1 mol/L but for water, which is pure. Every method's barrier is along the path whose top is the lowest found by ωB97M-V, though it may start from a minimum beside that path, and every method's highest free energy is on that same path, which needn't be the lowest by the other methods. These calculations missed their check against measurements. ωB97M-V's barriers are 13 kJ/mol (17%) off on average for molecules in water, and order 49 of 53 clearly different pairs rightly, but its differences are about as far off as the measured ones are large. Against films' etch rates it's 27 kJ/mol (30%) off for Si, Ge and their compounds, and 44 (54%) too low for metals' oxides. It orders only 24 of 35 clear pairs of films rightly, and wrongly makes nitride faster than silica in dilute HF, and Ge slower than Si in H₂O₂.", "In our oxidations by peroxides, ωB97M-V is on average 14 kJ/mol (about 12% of the barrier) above CCSD(T) at 100 highest saddles whose O–O is over 1.7 Å, by up to 49, but on average level with it at 292 shorter ones. So a barrier with a long O–O is probably too high, and its choice between two mechanisms with unlike O–O lengths is unreliable.", "The products' complex is the lowest oxidised form that was found, which may lie further steps beyond the last saddle."], "members": [{"member": "SiH₃–GeH₃", "ωB97M-V": 114.9, "PBE0-D3(BJ)": 100.8, "r²SCAN-D4": 73.4, "LC-ωPBE-D3(BJ)": 133.1, "ωB97M-V in C-PCM": 129.5}, {"member": "SiH₂(GeH₃)–GeH₃", "ωB97M-V": 118.4, "PBE0-D3(BJ)": 104.9, "r²SCAN-D4": 76.8, "LC-ωPBE-D3(BJ)": 136.7, "ωB97M-V in C-PCM": 136.0}, {"member": "SiH(GeH₃)₂–GeH₃", "ωB97M-V": 121.2, "PBE0-D3(BJ)": 106.7, "r²SCAN-D4": 83.9, "LC-ωPBE-D3(BJ)": 141.7, "ωB97M-V in C-PCM": 131.5}, {"member": "Si(GeH₃)₃–GeH₃", "ωB97M-V": 130.2, "PBE0-D3(BJ)": 118.4, "r²SCAN-D4": 89.2, "LC-ωPBE-D3(BJ)": 152.2, "ωB97M-V in C-PCM": 138.7}], "agreement": {"margin": 4.0, "all methods": {"on_each_member's_sign": {"agree": 4, "disagree": 0}, "on_each_pair's_order": {"agree": 2, "disagree": 1, "too_close_to_tell": 3}}, "PBE0-D3(BJ) against ωB97M-V": {"on_each_member's_sign": {"agree": 4, "disagree": 0}, "on_each_pair's_order": {"agree": 4, "disagree": 0, "too_close_to_tell": 2}, "mean_difference": -13.5, "mean_absolute_difference_as_percent_of_the_mean_size": 11.1, "mean_absolute_difference_in_changes_between_members_as_percent_of_their_mean_size": 17.9}, "r²SCAN-D4 against ωB97M-V": {"on_each_member's_sign": {"agree": 4, "disagree": 0}, "on_each_pair's_order": {"agree": 4, "disagree": 0, "too_close_to_tell": 2}, "mean_difference": -40.3, "mean_absolute_difference_as_percent_of_the_mean_size": 33.3, "mean_absolute_difference_in_changes_between_members_as_percent_of_their_mean_size": 27.5}, "LC-ωPBE-D3(BJ) against ωB97M-V": {"on_each_member's_sign": {"agree": 4, "disagree": 0}, "on_each_pair's_order": {"agree": 4, "disagree": 0, "too_close_to_tell": 2}, "mean_difference": 19.7, "mean_absolute_difference_as_percent_of_the_mean_size": 16.3, "mean_absolute_difference_in_changes_between_members_as_percent_of_their_mean_size": 27.9}, "ωB97M-V in C-PCM against ωB97M-V": {"on_each_member's_sign": {"agree": 4, "disagree": 0}, "on_each_pair's_order": {"agree": 2, "disagree": 0, "too_close_to_tell": 4}, "mean_difference": 12.7, "mean_absolute_difference_as_percent_of_the_mean_size": 10.5, "mean_absolute_difference_in_changes_between_members_as_percent_of_their_mean_size": 64.9}}}, {"quantity": "the free energy of the whole reaction with the neutral reagent, between separate molecules with no explicit water at 25 °C, in kJ/mol", "methods_and_checks": ["Each cluster is a free molecule, whose name gives the bond that breaks after a dash, or as atoms 1 and 2 of its SMILES, and one step's rate isn't a film's etch rate. The functionals' values are def2-TZVPD single points by PySCF 2.15.1, in SMD water unless another continuum is named, on B3LYP-D4's structures, which a learned potential proposed, and with B3LYP-D4's vibrations. Any CCSD(T) is Psi4 1.11's DLPNO, with MP2's correction to the basis limit and ωB97M-V's solvation. The separate reactants are the cluster alone, and the etchant with its waters, each at 1 mol/L but for water, which is pure.", "Against eight measured equilibria, ωB97M-V's net reactions are 28 kJ/mol (109%) too favourable for the four in which HF replaces a borate's OH, and 6 (47%) off on average for the rest."], "members": [{"member": "SiH₃–GeH₃", "ωB97M-V": -430.6, "PBE0-D3(BJ)": -406.8, "r²SCAN-D4": -410.4, "LC-ωPBE-D3(BJ)": -424.8, "CCSD(T)": -434.7, "ωB97M-V in C-PCM": -425.8}, {"member": "SiH₂(GeH₃)–GeH₃", "ωB97M-V": -421.6, "PBE0-D3(BJ)": -397.6, "r²SCAN-D4": -401.4, "LC-ωPBE-D3(BJ)": -416.1, "CCSD(T)": -425.1, "ωB97M-V in C-PCM": -416.8}, {"member": "SiH(GeH₃)₂–GeH₃", "ωB97M-V": -411.5, "PBE0-D3(BJ)": -387.6, "r²SCAN-D4": -391.7, "LC-ωPBE-D3(BJ)": -406.1, "CCSD(T)": -415.1, "ωB97M-V in C-PCM": -406.9}, {"member": "Si(GeH₃)₃–GeH₃", "ωB97M-V": -402.5, "PBE0-D3(BJ)": -378.5, "r²SCAN-D4": -383.0, "LC-ωPBE-D3(BJ)": -396.5, "CCSD(T)": -405.8, "ωB97M-V in C-PCM": -398.1}], "agreement": {"margin": 4.0, "all methods": {"on_each_member's_sign": {"agree": 4, "disagree": 0}, "on_each_pair's_order": {"agree": 6, "disagree": 0}}, "PBE0-D3(BJ) against ωB97M-V": {"on_each_member's_sign": {"agree": 4, "disagree": 0}, "on_each_pair's_order": {"agree": 6, "disagree": 0}, "mean_difference": 23.9, "mean_absolute_difference_as_percent_of_the_mean_size": 5.7, "mean_absolute_difference_in_changes_between_members_as_percent_of_their_mean_size": 0.7}, "r²SCAN-D4 against ωB97M-V": {"on_each_member's_sign": {"agree": 4, "disagree": 0}, "on_each_pair's_order": {"agree": 6, "disagree": 0}, "mean_difference": 19.9, "mean_absolute_difference_as_percent_of_the_mean_size": 4.8, "mean_absolute_difference_in_changes_between_members_as_percent_of_their_mean_size": 2.6}, "LC-ωPBE-D3(BJ) against ωB97M-V": {"on_each_member's_sign": {"agree": 4, "disagree": 0}, "on_each_pair's_order": {"agree": 6, "disagree": 0}, "mean_difference": 5.67, "mean_absolute_difference_as_percent_of_the_mean_size": 1.4, "mean_absolute_difference_in_changes_between_members_as_percent_of_their_mean_size": 2.2}, "CCSD(T) against ωB97M-V": {"on_each_member's_sign": {"agree": 4, "disagree": 0}, "on_each_pair's_order": {"agree": 6, "disagree": 0}, "mean_difference": -3.62, "mean_absolute_difference_as_percent_of_the_mean_size": 0.9, "mean_absolute_difference_in_changes_between_members_as_percent_of_their_mean_size": 2.6}, "ωB97M-V in C-PCM against ωB97M-V": {"on_each_member's_sign": {"agree": 4, "disagree": 0}, "on_each_pair's_order": {"agree": 6, "disagree": 0}, "mean_difference": 4.65, "mean_absolute_difference_as_percent_of_the_mean_size": 1.1, "mean_absolute_difference_in_changes_between_members_as_percent_of_their_mean_size": 1.5}}}]}